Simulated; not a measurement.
{"series": "The residual resistivity of amorphous Ti–Al–N with Ti:Al about 3:2", "what_changes": "the share of N", "about": "These values are gathered from the members' own records, and the series may have further members that aren't given here. A pair of members is compared in the methods that have both. The methods disagree on it if two put it in opposite orders, each by more than any stated margin, and it's otherwise too close to tell if one is within that margin. Signs are counted likewise. A percentage is null where the mean size is within the margin. Agreement between methods doesn't show that they're right.", "quantities": [{"quantity": "the residual resistivity, in µΩ·cm", "methods_and_checks": ["The Kubo–Greenwood formula on plane-wave DFT in VASP, with our own extrapolation from an added scattering rate η to none, in three glasses of about 140 atoms that a learned potential quenched, with their atoms at rest after relaxations by a learned potential and then PBEsol. The cells' scatter leaves a value unsure by several per cent or more, in all the methods alike, so close members' order is unsure. We haven't tested the size of the glass's cell, or the speed of its quench. This method missed its lab check on glasses. r²SCAN (or PBEsol, for one with moments) was off by a factor of 1.5 on average, where our limit for passing is 1.35, against the measured resistivities of 14 amorphous alloys of transition metals with Si, Al or N. It was too low for 12 of them, and sevenfold too low for the richest in Si. It also put two of Ti with Si in the wrong order, among three pairs that differ only in composition. All were of two elements, only one had N, and none had Cu, Ru, Rh, Ir, B, C, O or two transition metals."], "members": [{"member": "10.0 at.% N", "r²SCAN": 214.0, "PBEsol": 203.0, "LDA": 201.0}, {"member": "25.0 at.% N", "r²SCAN": 219.0, "PBEsol": 211.0, "LDA": 210.0}, {"member": "40.0 at.% N", "note": "Above about 300 µΩ·cm, localisation and the functionals' too small gaps matter, so the true value may be far higher.", "r²SCAN": 305.0, "PBEsol": 280.0, "LDA": 278.0}], "agreement": {"margin": 10.0, "all methods": {"on_each_member's_sign": {"agree": 3, "disagree": 0}, "on_each_pair's_order": {"agree": 2, "disagree": 0, "too_close_to_tell": 1}}, "PBEsol against r²SCAN": {"on_each_member's_sign": {"agree": 3, "disagree": 0}, "on_each_pair's_order": {"agree": 2, "disagree": 0, "too_close_to_tell": 1}, "mean_difference": -14.7, "mean_absolute_difference_as_percent_of_the_mean_size": 6.0, "mean_absolute_difference_in_changes_between_members_as_percent_of_their_mean_size": 18.7}, "LDA against r²SCAN": {"on_each_member's_sign": {"agree": 3, "disagree": 0}, "on_each_pair's_order": {"agree": 2, "disagree": 0, "too_close_to_tell": 1}, "mean_difference": -16.3, "mean_absolute_difference_as_percent_of_the_mean_size": 6.6, "mean_absolute_difference_in_changes_between_members_as_percent_of_their_mean_size": 19.8}}}]}